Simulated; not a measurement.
{"formula": "Y6C2TeSe3", "space_group": "C2/m", "property": "orbital make-up of the electronic states", "method": {"name": "r²SCAN, with Löwdin's projections of the states", "program": "our DFT code", "known_error": "In our tests on 61 crystals, our DFT code and VASP agreed within 0.05 eV on a centre and 1 point on a share nine times in ten, but another choice of orbitals often changes a share by 10 to 60% of itself, and typically moves a centre by 0.1 eV, or by 0.3 for an early metal's d and 0.7 for a metal's p."}, "notes": ["Our DFT code projects the states on free atoms' orbitals, made orthogonal by Löwdin's method, and our own script averages over energy, so counts and shares are approximate.", "A shell's centre is the mean energy of the middle 80% of its filled states, over all its element's atoms, and its marks are the means around their 10% and 90% points. Its count includes its share of the bonds, so a formally empty shell has one too.", "Energies are from the Fermi level, and states are counted down to −17 eV. A shell may have gaps between its marks, so its centre is a mean and needn't be a level. Weight in a distant band can pull a mark far out, and the centre too.", "Densities of states are of both spins, and are converged to about 5%, except beside narrow peaks and in dips. Those at the Fermi level are averaged over about 0.1 eV, so beside a steep edge they take in its tail.", "The rest of the states lies in shells that aren't named, such as most elements' outer s, or in no orbital, as between the atoms. Most metals' empty p shells aren't projected on, so their neighbours' counts and shares take in part of that weight.", "The d shell of Y is wide enough to take in part of the neighbours' states, so its weight in the filled states and at the Fermi level can be too high.", "These states are calculated without spin–orbit coupling, which would split Se 4p and Te 5p."], "values": {"filled_shells": {"Y 4d": {"electrons_per_atom": 2.0, "centre_eV": null, "lower_mark_eV": null, "upper_mark_eV": -0.6}, "C 2p": {"electrons_per_atom": 3.4, "centre_eV": -2.13, "lower_mark_eV": -2.9, "upper_mark_eV": -1.8}, "Te 5s": {"electrons_per_atom": 1.6, "centre_eV": -12.68, "lower_mark_eV": -12.9, "upper_mark_eV": -12.1}, "Te 5p": {"electrons_per_atom": 4.5, "centre_eV": -4.25, "lower_mark_eV": -5.6, "upper_mark_eV": -2.7}, "Se 4p": {"electrons_per_atom": 4.7, "centre_eV": -4.23, "lower_mark_eV": -5.5, "upper_mark_eV": -2.7}}, "states_at_the_fermi_level_per_eV_per_atom": 0.36, "mean_states_per_eV_per_atom_in_ranges_from_the_fermi_level": {"−1.5 to 0 eV": 0.11, "−0.3 to 0 eV": 0.29, "0 to 0.3 eV": 0.31, "0 to 1.5 eV": 0.37}, "shares_at_the_fermi_level_percent": {"Y 4d": 87, "Se 4p": 4, "C 2p": 3, "Te 5p": 2, "the rest": 4}, "states_at_the_fermi_level_per_eV_per_atom_of_its_element": {"Y 4d": 0.63, "C 2p": 0.062, "Te 5s": 0.006, "Te 5p": 0.083, "Se 4p": 0.055}}, "structure": {"cell": {"a": 17.454, "b": 3.897, "c": 8.156, "beta": 103.17}, "sites": [["Y", "4i", 0.1775, 0, 0.1374], ["Y", "4i", 0.1792, 0, 0.5624], ["Y", "4i", 0.4714, 0, 0.7187], ["C", "4i", 0.328, 0, 0.6594], ["Te", "2a", 0, 0, 0], ["Se", "2c", 0, 0, 0.5], ["Se", "4i", 0.3404, 0, 0.165]], "relaxed_in": "r²SCAN", "starting_structure": "a calculated one from the Alexandria database"}, "ground_state": {"method": "r²SCAN", "program": "our DFT code", "energy_above_hull_meV_per_atom": 44, "magnetic_order": "none"}, "notes_on_the_results": {"notes": ["Part of Y 4d lies far down, among the s bands, which pull its lower mark down to −9.8 eV, and can pull its centre too, which comes out at −3.45 eV, so neither is given as a value.", "Within 1.5 eV of the Fermi level the density of states, per eV and atom and averaged over about 0.1 eV, is highest (0.62) at the upper end of that range. Unaveraged, it is under 0.002, as in a gap or a very light band, from about −1.42 to −1.22 eV."]}, "run_times": {"this_property": ["Our DFT code, r²SCAN single point with density of states (12 atoms, 405 k-points, 2,601-point k-mesh for the density of states): 79 s on 16 vCPUs (AMD EPYC)."]}}